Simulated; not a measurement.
{"formula": "In7GeIrO8", "space_group": "F-43m", "property": "point defect", "of": {"defect": "F on O's site", "site": ["O", "16e", 0.6011, 0.6011, 0.6011]}, "method": {"name": "HSE06 supercell at one k-point, with the atoms held where r²SCAN left them after a search in PBEsol, and corrected for its size", "program": "VASP 6.6.1, with our DFT code for the band gap and the permittivities, and pydefect 0.10.1 for the correction", "known_error": "Twenty donors' levels were 0.13 eV from measured ones on average, but the eight deeper than 0.1 eV were 0.3 off and the worst 1.2."}, "notes": ["Charges from +1 to −1 were calculated, in a supercell of 68 atoms whose images lie 10.2 Å apart. There, at one mean-value k-point, away from Γ, VASP relaxed twelve defect structures with PBEsol, and then, with r²SCAN, the best at each charge that the defect held. A relaxation stops, often at its first step in the second functional, once it is predicted to gain under 4 meV more in the first or 8 meV in the second, and that gain is counted. One that runs out of steps may have up to 50 meV left. The size correction (after Kumagai and Oba) uses a static permittivity of 16.5. Of two sites it is on the one that is lowest at a charge of +1, by 0.09 eV in PBEsol. Its other charges were started only there, and on another site its levels may differ.", "This method can miss carriers that trap themselves on low-spin Co in its oxides, so it may miss one on Ir here, and a shallow level may in truth be deep.", "Only the nearest neighbours are listed, so longer bonds may be left out.", "A shallow level's depth isn't the hybrid's own, since the model takes its mass and permittivity from the study in r²SCAN.", "The remaining notes are on the crystal's structure and ground state.", "The gap of an oxide of Zn, Cd, In or tetravalent Sn in r²SCAN is often half the real one."], "caution": "Some of these results are doubtful; see the notes after them.", "structure": {"cell": {"a": 10.162}, "sites": [["In", "4a", 0, 0, 0], ["In", "24g", 0.5007, 0.25, 0.25], ["Ge", "4b", 0.5, 0.5, 0.5], ["Ir", "4c", 0.25, 0.25, 0.25], ["O", "16e", 0.6011, 0.6011, 0.6011], ["O", "16e", 0.8796, 0.8796, 0.8796]], "relaxed_in": "r²SCAN", "starting_structure": "a calculated one from the Materials Project"}, "values": {"host_band_gap_eV": 1.38, "stable_charges": [1, 0], "transition_levels": [{"charges": "+1/0", "above_valence_band_eV": 1.38, "below_conduction_band_eV": 0.0, "kind": "shallow donor"}]}, "ground_state": {"method": "r²SCAN", "program": "our DFT code", "energy_above_hull_meV_per_atom": 0, "magnetic_order": "none"}, "notes_on_the_results": {"notes": ["VASP then ran HSE06 on two of the defect's structures and on the perfect cell, with the atoms held. Those are the states that were stable in r²SCAN or might become so, and the hybrid hasn't tested any other charge. The valence-band top is the perfect cell's highest level, moved by r²SCAN's step from its k-point to the true top, and the gap of 1.4 eV is HSE06's by our DFT code. These values leave out spin–orbit coupling, which narrows the ground state's gap by 0.10 eV.", "As the Fermi level rises through the gap, the defect's charge goes from +1 to 0. (+1/0) is shallow: no deeper state of its electron was found, and a hydrogen-like model with a calculated band mass of 0.14 free-electron masses binds it by under 0.01 eV. No negative state was found to be stable in the gap.", "Counting from the valence-band top, the study from r²SCAN's energies, in the same gap, has (+1/0) shallow, under 0.01 eV from the conduction-band bottom by a hydrogen-like model.", "At a charge of +1, it has 1 Ge at 1.85 Å, where O had 1 Ge at 1.78 Å.", "In HSE06 some of the charge is in a band at a charge of 0, so that state is left out.", "These further numbers aren't settled. A state at a charge of 0 isn't counted, since some of the charge is in a band. If it is counted, then by HSE06's own states, at +1 and 0, (+1/0) lies 0.70 eV inside the conduction band. The energy of so spread an electron depends on the cell. At its one k-point, the perfect crystal's lowest empty level lies 0.96 eV above the conduction-band bottom, and the electron gains up to 0.12 eV by exchange with itself."]}, "run_times": {"this_property": ["Our DFT code, HSE06 single point (17 atoms, 4×4×4 k-mesh): 34 s on 16 vCPUs (AMD EPYC).", "Our DFT code, r²SCAN single point with band energies (17 atoms, 4×4×4 k-mesh, bands at 4 k-points): 11 s on 4 vCPUs (AMD EPYC).", "Our DFT code, r²SCAN DFPT Γ-point phonons, permittivity and Born charges with their ground state (17 atoms, 5×5×5 k-mesh, further k-points of its own for the field's response): 2.2 min on 16 vCPUs (AMD EPYC).", "pydefect, finite-size charge corrections, 12 runs: 2 to 3 s each on 4 vCPUs (AMD EPYC), summing to 27 s.", "Its runs, timed or not, include those on the perfect crystal, and the semilocal search for the defect's structures."]}}